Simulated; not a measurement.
{"formula": "Sc2WMn3", "space_group": "C2/m", "property": "surface energy and work function", "of": {"face": "(0 0 1)", "terminations": ["Mn, with Sc at 0.54 Å beneath it as cut", "Sc, with WMn2 at 1.59 Å beneath it as cut"]}, "method": {"name": "r²SCAN on a slab", "program": "dft", "known_error": "In our r²SCAN tests on four faces of Fe and Ni, work functions were 0.25 to 1.0 eV too low, and Fe's mean surface energy matched measurement; other magnets' are untested."}, "notes": ["The slab was started in the crystal's magnetic order, and no other was tried at the face.", "The surface stress is rough: in our test on one face of a metal, it went from 0.8 to 1.9 N/m with the mesh and the thickness.", "The moments are sizes, for each element's outermost atoms, however deep those lie. Each is within a sphere whose radius is about 0.4 of its atom's shortest bond, so a change in that bond at the face changes the value by that alone.", "The cut breaks 29.6 Sc–Mn (3.03 to 3.08 Å), 12.7 Sc–Sc (3.19 to 3.21 Å), 8.5 Mn–Mn (2.59 to 2.67 Å), 8.5 Sc–W (3.10 Å) and 4.2 W–Mn (2.57 Å) bonds per nm², for the two new faces together.", "The slab's two sides differ, so its energy and stress are their means, and any pair of numbers is in the order of the terminations.", "The slab is bare and stoichiometric. A learned potential (PET-OMat) chose its cut and starting positions, from which r²SCAN relaxed it, with its middle held. A reconstruction may have been missed, and no other thickness was tried.", "The values leave out spin–orbit coupling.", "The remaining notes are on the crystal's structure and ground state.", "r²SCAN can give a metal moments that are too large, or that the real one lacks, and can choose the wrong order.", "r²SCAN's large moments on Mn made several metals' volumes over 5% too large in our tests."], "caution": "The crystal's structure or ground state is in some doubt; see the notes after the results.", "values": {"mean_surface_energy_J_per_m2": 1.95, "work_function_eV": [3.29, 2.6], "mean_tensile_surface_stress_averaged_over_directions_N_per_m": 1.2, "outer_atoms_move_out_from_slab_middle_A": [{"Mn": 0.01}, {"Sc": -0.18}], "moment_within_spheres_of_topmost_atoms_μB": [{"Mn": 3.94, "W": 0.4}, {"Mn": 3.33, "W": 0.28}], "their_moment_within_spheres_in_the_crystal_μB": [{"Mn": 3.0, "W": 0.44}, {"Mn": 3.17, "W": 0.44}]}, "structure": {"cell": {"a": 9.075, "b": 5.211, "c": 5.137, "beta": 124.13}, "sites": [["Sc", "4i", 0.3746, 0, 0.6264], ["W", "2a", 0, 0, 0], ["Mn", "2c", 0, 0, 0.5], ["Mn", "4e", 0.25, 0.25, 0]], "relaxed_in": "r²SCAN", "starting_structure": "a calculated one from the Alexandria database", "slab": {"atoms": 36, "thickness_A": 12.8, "surface_cell": {"a": 5.21, "b": 9.07, "gamma": 90.0}}}, "ground_state": {"method": "r²SCAN", "program": "dft", "energy_above_hull_meV_per_atom": 110, "magnetic_order": "antiferromagnetic"}, "notes_on_the_results": {"notes": ["Another cut of this face gives 1.93 J/m².", "The remaining notes are on the crystal's structure and ground state.", "A non-collinear magnetic order, of which none was calculated, is likely to be lower.", "In its magnetic order, a distortion shifts atoms by up to 0.06 Å, which is averaged out in the structure that is given."]}, "run_times": {"this_property": ["The learned potential PET-OMat, first guess at the structure, which DFT may not use (12 atoms): 11 s on 4 vCPUs (AMD EPYC).", "The learned potential PET-OMat, screening and relaxations of candidate slabs, 3 runs (at most 96 atoms): from 70 s (1 face) to 4.7 min (12 faces) on 16 vCPUs, summing to 7.0 min.", "r²SCAN relaxation in a fixed cell, 6 runs (spin-polarised, cell with vacuum): from 3.0 min (36 atoms, 28 k-points, 7 steps) to 13 min (72 atoms, 16 k-points, 7 steps) on 16 vCPUs (Intel Xeon), summing to 49 min.", "r²SCAN single point, 11 runs (spin-polarised): from 31 s (12 atoms, 1,056 k-points) to 18 min (72 atoms, 36 k-points, cell with vacuum) on 16 vCPUs, summing to 63 min.", "Together these used 32 vCPU-hours.", "These runs were for 6 cuts of its faces together."]}}